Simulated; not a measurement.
{"formula": "FeGeSe", "space_group": "P2_1/c", "property": "elastic stiffness", "method": {"name": "r²SCAN, from the stresses under strains of about 1% with the atoms relaxed, at 0 K", "program": "dft", "known_error": "In our tests of r²SCAN on semiconductors and insulators without moments, the bulk modulus was typically 6% from the measured one (167 crystals), and the shear modulus 4%, mostly too high (57)."}, "notes": ["The constants are the independent ones, in Voigt's notation, with x along a and y in the plane of a and b.", "The first three moduli are a polycrystal's, as Hill's means of Reuss's and Voigt's bounds, and they give the sound speeds and the Debye temperature. The hydrostatic bulk modulus is a single crystal's, in the limit of zero pressure. The minimum conductivity is Cahill's estimate of what vibrations alone would carry in the same solid fully disordered, at high temperature, and isn't the crystal's.", "An elastically stable crystal can still have unstable vibrations."], "structure": {"cell": {"a": 5.797, "b": 6.03, "c": 6.027, "beta": 118.43}, "sites": [["Fe", "4e", 0.2403, 0.005, 0.4981], ["Ge", "4e", 0.3467, 0.6571, 0.6946], ["Se", "4e", 0.1599, 0.1252, 0.8251]], "relaxed_in": "r²SCAN", "starting_structure": "a calculated one from the Alexandria database"}, "values": {"bulk_modulus_GPa": 128, "shear_modulus_GPa": 105, "young_modulus_GPa": 248, "poisson_ratio": 0.18, "elastically_stable": true, "elastic_constants_GPa": {"C11": 225, "C12": 35.9, "C13": 84.2, "C22": 299, "C23": 65.1, "C33": 271, "C44": 137, "C55": 126, "C66": 75.6, "C15": 2.0, "C25": -1.1, "C35": 1.8, "C46": 0.6}, "density_g_per_cm3": 7.44, "hydrostatic_bulk_modulus_GPa": 128, "bulk_modulus_bounds_GPa": [128, 129], "shear_modulus_bounds_GPa": [102, 108], "universal_anisotropy_index": 0.33, "bulk_over_shear_modulus": 1.22, "young_moduli_along_x_y_z_GPa": [198, 282, 231], "linear_compressibilities_along_x_y_z_per_TPa": [3.26, 2.51, 2.07], "longitudinal_sound_speed_km_per_s": 6.01, "transverse_sound_speed_km_per_s": 3.76, "mean_sound_speed_km_per_s": 4.14, "debye_temperature_K": 495, "minimum_lattice_thermal_conductivity_W_per_m_K": 1.2}, "ground_state": {"method": "r²SCAN", "program": "dft", "energy_above_hull_meV_per_atom": 215, "magnetic_order": "none"}, "notes_on_the_results": {"notes": ["The remaining notes are on the crystal's structure and ground state.", "At its size, the gap in r²SCAN is typically 20 to 40% too narrow, by our tests, and can be under half the real one."]}, "run_times": {"this_property": ["r²SCAN relaxation in a fixed cell for the elastic constants, 8 runs (12 atoms, 288 k-points): from 21 s (4 steps) to 42 s (5 steps) on 16 vCPUs (AMD EPYC), summing to 4.3 min."]}}